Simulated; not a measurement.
{"formula": "MnGeO3", "space_group": "Pmma", "property": "refractive index and optical absorption", "method": {"name": "r²SCAN+U by independent particles, moved to HSE06's gap, without excitons, local fields, phonons or spin–orbit coupling", "program": "dft", "known_error": "We have no test on magnets, and in our tests on 54 other crystals with direct gaps over 1.2 eV, it missed the refractive index measured below the gap by 3% on average."}, "notes": ["In a magnet one shift for all transitions is crude, and those within an ion's own shell, which colour many such crystals, are missing.", "The onsets share the error of HSE06's gap. In our tests on eight chalcogenides of divalent manganese, HSE06 missed the measured gap by 0.3 eV on average, and was about 1 eV too narrow in the one oxide.", "The remaining notes are on the crystal's structure and ground state.", "In our tests on oxides of divalent Mn or Ni, the gap in r²SCAN with a U was mostly too narrow, by up to 1.8 eV.", "r²SCAN+U can choose the wrong magnetic order, or give one to a crystal that really has none."], "caution": "The crystal's structure or ground state is in some doubt; see the notes after the results.", "structure": {"cell": {"a": 7.107, "b": 2.885, "c": 5.019}, "sites": [["Mn", "2e", 0.25, 0, 0.4505], ["Ge", "2b", 0, 0.5, 0], ["O", "2f", 0.25, 0.5, 0.151], ["O", "4i", 0.0525, 0, 0.7635]], "relaxed_in": "r²SCAN+U (U = 1.7 eV on Mn)", "starting_structure": "a calculated one from the Materials Cloud three-dimensional crystals database, as copied in the data set Massive Atomic Diversity"}, "values": {"refractive_index_at_long_wavelengths": 1.99, "electronic_permittivity": 3.96, "refractive_index_at_589_nm": 2.03, "refractive_index_at_589_nm_by_polarisation": {"along a": 1.99, "along b": 2.06, "along c": 2.05}, "birefringence_at_long_wavelengths": 0.07, "birefringence_at_589_nm": 0.064, "abbe_number": 29, "onset_of_direct_absorption_at_1_per_μm_eV": 3.45, "onset_above_band_gap_eV": 0.82, "onset_of_direct_absorption_at_10_per_μm_eV": 5.4, "direct_absorption_at_589_nm_per_μm": 0, "efficiency_of_an_ideal_solar_cell_0.5_μm_thick_by_direct_absorption_percent": 3.0}, "measured": ["Measured on MnGeO3 (orthopyroxene (enstatite type), Pbca): refractive index 1.826 (single crystal, at 589 nm, least principal value).", "Measured on MnGeO3 (orthopyroxene (enstatite type), Pbca): refractive index 1.834 (single crystal, at 589 nm, greatest principal value).", "Measured on MnGeO3 (orthopyroxene (enstatite type), Pbca): refractive index 1.833 (single crystal, at 589 nm, middle principal value)."], "ground_state": {"method": "r²SCAN+U", "program": "dft", "energy_above_hull_meV_per_atom": 67, "magnetic_order": "antiferromagnetic"}, "notes_on_the_results": {"notes": ["Every transition is moved up by 0.99 eV, which makes the least direct gap 2.78 eV, as in HSE06. The band gap in HSE06 is 2.64 eV, and without phonons nothing is absorbed between the two.", "The transition across r²SCAN+U's least direct gap is weak: its Kane energy 2|p|²/m is 0.23 eV, as a mean over polarisations (0.69 along a, 0.00 along b and 0.00 along c). The first transition at that point whose mean Kane energy is 1 eV or more lies 1.36 eV higher.", "Direct absorption that is under 1 per μm, but can still matter in a thick piece, begins at the least direct gap of 2.78 eV.", "Some polarisation reaches 1 per μm at 2.85 eV, and at 3.76 eV all of them do, a spread of 0.91 eV. By axis, it is first reached at 2.85 eV along a, 3.48 eV along b and 3.76 eV along c.", "Up to 10 eV, the mean ε₂, smoothed, has peaks of 3.6 at 7.7 eV and 3.9 at 8.8 eV.", "Sunlight (AM1.5G) offers 4.7 mA/cm² above the band gap of 2.64 eV, of which a film 500 nm thick on a mirror, with no reflection at its front, absorbs 1.4 by direct transitions. With only the radiative loss of a perfect absorber with that gap, a film's efficiency would be 3.0%.", "The remaining notes are on the crystal's structure and ground state.", "The crystal's relaxation began in space group Cmcm with 10 atoms in the primitive cell, and didn't keep that symmetry.", "The crystal lies 67 meV per atom above another structure of this formula, one from the Materials Project in space group C2/c.", "Against the structure on which the magnetic orders were first compared, the lowest one's relaxation strains the crystal by up to 16.2% and shifts atoms by up to 0.65 Å."]}, "run_times": {"this_property": ["HSE06 single point with band energies (20 atoms, 32 k-points, bands at 6 k-points, spin-polarised): 1.7 min on 16 vCPUs (Intel Xeon).", "r²SCAN+U single point with independent-particle optics, 2 runs (20 atoms, 320 k-points, spin-polarised): 62 s (1 k-point for the optics, 47 empty bands) and 71 min (70 empty bands) on 16 vCPUs (AMD EPYC).", "Together these used 20 vCPU-hours."]}}